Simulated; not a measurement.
{"formula": "MgMnSc4S8", "space_group": "R3m", "property": "lattice thermal conductivity", "of": {"temperature_K": 300}, "method": {"name": "the phonons' Boltzmann equation with three-phonon, four-phonon and isotope scattering but none by spins, and wave-like tunnelling between branches, on forces from r²SCAN", "program": "The DFT code, phono3py 4.13 and FourPhonon 1.3, with our own scripts for the force constants", "known_error": "In our test of r²SCAN near 300 K on 44 crystals that are bonded in three dimensions, it lay typically 13% above single crystals' measured values and 50% above polycrystals', and one in ten was off by a factor of 2. None of those was a metal or a magnet, or held hydrogen."}, "notes": ["The crystal is taken as perfectly ordered, and any mixing of its elements on one kind of site, as in a solid solution, would usually lower the conductivity, and greatly if their masses differ widely.", "The conductivity is a mean over directions, for the perfect lattice as it is at 0 K, whether or not that survives to this temperature.", "The force constants were fitted to the forces in 50 randomly displaced supercells, with Born charges found by perturbation theory with PBEsol+U, on the crystal as relaxed in that, with a U of 3.9 eV on Mn.", "The forces are those of the antiferromagnetic state that was calculated, at 0 K. Heat that the spins carry is left out, and so is their scattering of phonons. That scattering would lower the lattice's part, above all where the spins are disordered. In our test at 300 K, MnF₂, MnO and MnTe, and NiO and Fe₂O₃ with a U, came out at 0.7 to 1.4 times their measured conductivities, but Cr₂O₃ at 3.4 times.", "The strongest bonds set the cubic forces' share, which says little of a loosely held atom.", "The carriers' medians are weighted by the heat that each mode carries, and that of the free path needn't be the product of the other two. These medians follow whichever modes still carry the heat, so more scattering can raise them.", "Branches are counted from the lowest at each wavevector.", "The phonons' mesh has 729 wavevectors, and a listed mode's share of the heat is that of all its equivalent wavevectors together. The modes nearest Γ also stand for the longer waves that the mesh misses, so their shares, and those of the lowest frequencies, depend on the mesh.", "Tunnelling between branches is in the conductivity, and is left out of the shares of the heat and of the medians.", "An element's sites are numbered in the order in which the structure lists them.", "The heat capacity and the diffusivity too are the vibrations' alone.", "Wavevectors q are in the reciprocal axes of the conventional cell.", "The remaining notes are on the crystal's structure and ground state.", "r²SCAN can choose the wrong magnetic order, or give one to a crystal that really has none."], "caution": "The crystal's structure or ground state is in some doubt; see the notes after the results.", "structure": {"cell": {"a": 7.564, "c": 18.379}, "sites": [["Mg", "3a", 0, 0, 0], ["Mn", "3a", 0, 0, 0.3745], ["Sc", "3a", 0, 0, 0.7572], ["Sc", "9b", 0.1634, 0.8366, 0.2125], ["S", "3a", 0, 0, 0.1345], ["S", "3a", 0, 0, 0.6219], ["S", "9b", 0.1552, 0.8448, 0.4637], ["S", "9b", 0.1767, 0.8233, 0.9579]], "relaxed_in": "r²SCAN", "starting_structure": "a calculated one from the Alexandria database"}, "values": {"conductivity_W_per_m_K": 4.6, "conductivity_by_axis_W_per_m_K": {"a": 4.8, "b": 4.8, "c": 4.1}, "isotopically_pure_conductivity_W_per_m_K": 4.6, "conductivity_in_100_nm_grains_W_per_m_K": 2.7, "conductivity_by_axis_within_one_100_nm_grain_W_per_m_K": {"a": 2.8, "b": 2.8, "c": 2.4}, "frequency_below_which_heat_is_carried_in_100_nm_grains_cm-1": {"50%": 61, "90%": 163}, "percent_of_heat_by_the_lowest_three_branches_in_100_nm_grains": 71, "lattice_thermal_diffusivity_mm2_per_s": 2.7, "isochoric_heat_capacity_MJ_per_m3_K": 1.72, "heat_carriers": {"median_free_path_nm": 69, "median_speed_km_per_s": 3.0, "median_lifetime_ps": 19, "percent_of_heat_capacity_that_carries_half_the_heat": 0.5}, "frequency_below_which_heat_is_carried_cm-1": {"50%": 46, "90%": 128}, "percent_of_heat_by_frequency_cm-1": {"0 to 20": 12, "20 to 40": 33, "40 to 60": 23, "60 to 80": 14, "80 to 100": 4, "100 to 120": 3, "120 to 140": 3, "140 to 160": 2, "160 to 180": 1, "180 to 200": 1, "over 200": 5}, "percent_of_heat_by_branch": {"1": 23, "2": 39, "3": 22, "4": 1, "5": 1, "6": 1, "7 to 42": 13}, "modes_that_carry_the_most_heat": [{"branch": 3, "at": "q = (1/9, 0, 0)", "equivalent_wavevectors": 6, "frequency_cm-1": 37, "speed_km_per_s": 6.4, "lifetime_ps": 48, "percent_of_heat": 8.8}, {"branch": 2, "at": "q = (1/9, 0, 0)", "equivalent_wavevectors": 6, "frequency_cm-1": 18, "speed_km_per_s": 3.3, "lifetime_ps": 140, "percent_of_heat": 6.6}, {"branch": 2, "at": "q = (1/9, 0, 1/3)", "equivalent_wavevectors": 6, "frequency_cm-1": 28, "speed_km_per_s": 3.4, "lifetime_ps": 70, "percent_of_heat": 3.4}, {"branch": 1, "at": "q = (0, 1/9, 1/3)", "equivalent_wavevectors": 6, "frequency_cm-1": 27, "speed_km_per_s": 3.3, "lifetime_ps": 68, "percent_of_heat": 3.2}, {"branch": 2, "at": "q = (0, 1/9, 1/3)", "equivalent_wavevectors": 6, "frequency_cm-1": 28, "speed_km_per_s": 3.2, "lifetime_ps": 69, "percent_of_heat": 3.0}, {"branch": 3, "at": "q = (1/9, 0, 1/3)", "equivalent_wavevectors": 6, "frequency_cm-1": 51, "speed_km_per_s": 6.0, "lifetime_ps": 20, "percent_of_heat": 2.9}, {"branch": 1, "at": "q = (1/9, 0, 0)", "equivalent_wavevectors": 6, "frequency_cm-1": 14, "speed_km_per_s": 2.7, "lifetime_ps": 77, "percent_of_heat": 2.5}, {"branch": 3, "at": "q = (0, 0, 1/3)", "equivalent_wavevectors": 2, "frequency_cm-1": 38, "speed_km_per_s": 6.2, "lifetime_ps": 35, "percent_of_heat": 2.4}], "heat_capacity_weighted_anharmonic_linewidth_percent_of_frequency": 1.7, "cubic_forces_at_classical_thermal_displacements_percent_of_harmonic": 20, "four_phonon_percent_of_heat_carrying_phonons_scattering": 6, "tunnelling_percent_of_conductivity": 7}, "ground_state": {"method": "r²SCAN", "program": "dft", "energy_above_hull_meV_per_atom": 72, "magnetic_order": "antiferromagnetic"}, "notes_on_the_results": {"notes": ["The conductivity would be 6% higher without four-phonon scattering, and unchanged in the relaxation-time approximation.", "Our own correction for the longest sound waves, which phono3py's mesh samples poorly, gives 15% of the conductivity.", "The grains' walls are taken to scatter every phonon. The conductivity in grains includes 0.30 W/(m K) of tunnelling, which was calculated again with the walls' scattering added to the modes' widths. The values by axis within one grain include tunnelling.", "Tunnelling isn't calculated again for the mean values without four-phonon scattering and with one isotope of each element, but is held at 0.30 W/(m K).", "By the fitted force constants, the lowest optical mode at Γ is 86 cm⁻¹, with 45% of its kinetic energy on Mn, 28% on S (11% on S4) and 27% on Sc (27% on Sc2); and the lowest mode of the waves that double the cell, at q = (0, 0, 3/2), is 54 cm⁻¹, moving the atoms mostly perpendicular to c, with 52% of its kinetic energy on S (17% on S4 and 17% on S3) and 45% on Sc (41% on Sc2). A mode can be low because its atoms are heavy, so these shares needn't show which atom is held most loosely.", "A separate calculation of its harmonic spectrum, by frozen waves, found no imaginary mode at its own wavevectors.", "The remaining notes are on the crystal's structure and ground state.", "Without a U, the gap in r²SCAN of a compound with moments on an open d shell can be several times too narrow."]}, "run_times": {"this_property": ["Drawing of randomly displaced supercells: 2 s on 4 vCPUs (Intel Xeon).", "r²SCAN single point, 54 runs (spin-polarised): from 32 s (84 atoms, 6 k-points) to 2.4 min (140 atoms, 2×2×2 k-mesh) on 16 vCPUs, summing to 62 min.", "PBEsol+U single point (28 atoms, 25 k-points, spin-polarised): 18 s on 4 vCPUs (AMD EPYC).", "PBEsol+U single point (28 atoms, 64 k-points, spin-polarised): 13 s on 16 vCPUs (AMD EPYC).", "PBEsol+U relaxation (28 atoms, 25 k-points, spin-polarised, 6 steps): 16 s on 16 vCPUs (AMD EPYC).", "PBEsol+U single point with band energies, 3 runs (28 atoms, 64 k-points, spin-polarised): from 20 s (bands at 11 k-points) to 29 s (bands at 27 k-points) on 16 vCPUs (AMD EPYC), summing to 75 s.", "PBEsol+U DFPT permittivity and Born charges with their ground state (28 atoms, 36 k-points, further k-points of its own for the field's response, spin-polarised): 85 s on 16 vCPUs (Intel Xeon).", "phono3py and FourPhonon, phonon Boltzmann transport with three-phonon scattering and randomly sampled four-phonon processes, after a fit of force constants to given forces (14 atoms, 729 three-phonon q-points): 5.7 min on 16 vCPUs (AMD EPYC).", "Together these used 19 vCPU-hours."]}}